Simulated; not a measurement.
{"formula": "WC", "space_group": "P-6m2", "property": "the elastic constants, and the bulk, shear and Young's moduli", "method": {"name": "small strains, starting from the crystal as relaxed in LAK", "program": "VASP 6.6.1", "run_in": "LAK", "as_run": ["VASP strained the relaxed crystal, in LAK."], "in_general": "The cell is strained slightly along each independent direction, its atoms are relaxed, and the elastic constants are read from the stresses, in the ground state's own method and magnetic order. The moduli are Hill's means for a dense polycrystal at 0 K. They say how a perfect crystal gives at first, and nothing of when it yields or breaks. Our DFT code, VASP or ABINIT gives the forces and stresses, and our own scripts fit the constants to them. Outside our DFT code they also relax the atoms, and they correct VASP's stress for its cutoff."}, "notes": ["VASP strained the relaxed crystal, in LAK."], "values": {"bulk_modulus_in_GPa": 395, "shear_modulus_in_GPa": 301, "Young's_modulus_in_GPa": 720}, "structure": {"cell": {"a": 2.926, "c": 2.851}, "sites": [["W", "1a", 0, 0, 0], ["C", "1d", "1/3", "2/3", 0.5]], "relaxed_in": "LAK", "starting_structure": "a measured one from the Crystallography Open Database"}, "notes_on_the_results": {"notes": ["Elastic constants in GPa (atoms relaxed under strains of about 2%, x along a and y in the plane of a and b): C₁₁ = 741, C₁₂ = 230, C₁₃ = 157, C₃₃ = 1003, C₄₄ = 311.", "A polycrystal, by Hill's mean: bulk modulus 395 GPa, shear modulus 301 GPa, Young's modulus 720 GPa, Poisson's ratio 0.20."]}, "run_times": {"this_calculation": ["The learned potential PET-OMat, finite-difference Hessian to precondition DFT's relaxation, 4 runs (2 atoms): 1 to 8 s each on 4 vCPUs (Intel Xeon), summing to 18 s.", "VASP, LAK relaxation in a fixed cell for the elastic constants, 2 runs (2 atoms, 22,736 k-points, 1 step): 53 to 59 s each on 16 vCPUs (AMD EPYC).", "VASP, LAK relaxation in a fixed cell for the elastic constants, 2 runs (2 atoms, 22,736 k-points): 7.0 min (3 steps) and 7.9 min (2 steps) on 32 vCPUs.", "Together these used 8.4 vCPU-hours."]}}